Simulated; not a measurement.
{"formula": "Ba2PbNpO6", "space_group": "C2/m", "property": "Mössbauer parameters", "of": {"nucleus": "237Np"}, "method": {"name": "r²SCAN", "program": "dft", "known_error": "In our tests its isomer shifts missed 6 measured ones by 6 mm/s on average, of a range of 92."}, "notes": ["The parameters are for atoms at rest. They are calculated with harder PAW data than usual. Velocities are for the γ ray of 59.54 keV. They are calculated without the U, on the structure and in the magnetic order that r²SCAN+U gave. The coupling is eQVzz, for the ground level's tabulated quadrupole moment Q of +3886 mb (Stone, IAEA, INDC(NDS)-0833, 2021).", "The isomer shift is against NpAl₂, from the density at the nucleus by a straight line that is fitted to the measured shifts of 6 sites. So few sites, of which only one is in a metal, make the known error itself unsure. The one of Np(VI) was missed by 16 mm/s when it was left out of the fit. We haven't compared this nucleus's calculated couplings with measured ones.", "Spin–orbit coupling is left out, which can move the gradients at and beside Pb and Np. In our tests it moved some heavy elements' by next to nothing, and Bi's in Bi₂Se₃ by over half.", "The gradients are those of the magnetic state, whose order, uneven filling of the orbitals or slight distortion can give a site a gradient or an asymmetry that the structure's symmetry forbids.", "The line was fitted to shifts from −57 to +35 mm/s, so one outside that range may be further off.", "The remaining notes are on the crystal's structure and ground state.", "The ground state's moments on neptunium are the spins alone, without the orbital moments that spin–orbit coupling brings. The real moments on neptunium, and their order, may be quite different, or they may vanish.", "With spin–orbit coupling a gap in r²SCAN+U is usually too narrow, so it needn't be nearer the real one than the gap without.", "r²SCAN+U can choose the wrong magnetic order, or give one to a crystal that really has none."], "caution": "The crystal's structure or ground state is in some doubt; see the notes after the results.", "structure": {"cell": {"a": 10.772, "b": 6.219, "c": 6.346, "beta": 124.97}, "sites": [["Ba", "4i", 0.2484, 0, 0.736], ["Pb", "2a", 0, 0, 0], ["Np", "2d", 0, 0.5, 0.5], ["O", "4i", 0.2772, 0, 0.1819], ["O", "8j", 0.0554, 0.2677, 0.3319]], "relaxed_in": "r²SCAN+U (U = 1 eV on Np)", "starting_structure": "a calculated one from the Alexandria database"}, "values": {"sites": {"Np": {"isomer_shift_mm_per_s": -60, "quadrupole_coupling_mm_per_s": null}}}, "ground_state": {"method": "r²SCAN+U", "program": "dft", "energy_above_hull_meV_per_atom": 25, "magnetic_order": "antiferromagnetic"}, "notes_on_the_results": {"notes": ["At Np the calculation gives a quadrupole coupling eQVzz of −22.55 mm/s, from Vzz = −11.5 at 73° to its shortest bond (to O) and η = 0.50, with Vzz in 10²¹ V/m².", "No quadrupole coupling is given as a value, since the f shell may be partly filled, and this calculation can't be relied on for which of its orbitals are filled.", "No hyperfine field is given, since at Np it usually comes mostly from the 5f electrons' orbital moment, which needs spin–orbit coupling.", "The remaining notes are on the crystal's structure and ground state.", "The electrons with a U may settle in several states, and this is the lowest that a search found in this cell."]}, "run_times": {"this_property": ["r²SCAN single point (20 atoms, 30 k-points, spin-polarised): 99 s on 4 vCPUs (Intel Xeon).", "r²SCAN single point (20 atoms, 108 k-points, spin-polarised): 62 s on 16 vCPUs (Intel Xeon).", "r²SCAN single point with electric field gradients (20 atoms, 108 k-points, spin-polarised, 800 eV cutoff): 93 s on 16 vCPUs (Intel Xeon).", "Together these used 48 vCPU-minutes."]}}